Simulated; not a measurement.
{"formula": "KNdGeS4", "space_group": "P2_1", "property": "surface energy and band edges", "of": {"face": "(0 1 1)", "terminations": ["S, with K at 0.39 Å beneath it as cut", "K, with S at 0.14 Å beneath it as cut"]}, "method": {"name": "r²SCAN+rVV10 on a slab", "program": "our DFT code"}, "notes": ["The cut breaks 8.6 K–S (3.20 to 3.63 Å) and 4.3 Nd–S (2.89 to 3.05 Å) bonds per nm², for the two new faces together.", "The slab's two sides differ, so its energy and stress are their means, and any pair of numbers is in the order of the terminations.", "The slab is bare and stoichiometric. A learned potential (PET-OMat) chose its cut.", "The remaining notes are on the crystal's structure and ground state.", "Nd is calculated as trivalent, with its 4f electrons held in the core, so their moment and levels are left out. Its PAW file is pslibrary's, regenerated with an added f projector that was set by agreement with VASP.", "The gap in r²SCAN+rVV10 is usually too narrow, but the 4f levels that are left out, above all Pr's and Tb's, can really lie inside a wide gap, and make the real one narrower still."], "caution": "Some of these results are doubtful; see the notes after them.", "structure": {"cell": {"a": 6.591, "b": 6.696, "c": 8.566, "beta": 107.71}, "sites": [["K", "2a", 0.2331, 0, 0.4353], ["Nd", "2a", 0.2706, 0.0131, 0.9467], ["Ge", "2a", 0.2804, 0.4831, 0.1843], ["S", "2a", 0.0823, 0.4804, 0.3467], ["S", "2a", 0.0818, 0.4322, 0.9273], ["S", "2a", 0.4767, 0.7433, 0.7693], ["S", "2a", 0.4833, 0.7525, 0.2157]], "relaxed_in": "r²SCAN+rVV10", "starting_structure": "a calculated one from the Materials Project", "slab": {"atoms": 42, "thickness_A": 15.5, "surface_cell": {"a": 6.59, "b": 10.87, "gamma": 76.1}}}, "values": {"mean_surface_energy_J_per_m2": null, "ionisation_energy_eV": null, "electron_affinity_eV": null}, "ground_state": {"method": "r²SCAN+rVV10", "program": "our DFT code", "energy_above_hull_meV_per_atom": 0, "magnetic_order_without_4f_moments": "none"}, "notes_on_the_results": {"notes": ["As cut, the slab has an electric field inside, from a polar cut or from charge that passes between its sides, and it wasn't relaxed. Another termination of this face needn't have one. Such a field tilts a slab's levels, and makes its energy depend on its thickness. So its figures are unreliable, and none is given as a value."], "on_the_method": {"known_error": "None applies, since it gives no value."}}, "run_times": {"this_property": ["The learned potential PET-OMat, first guess at the structure, which DFT may not use (14 atoms): 7 s on 4 vCPUs (AMD EPYC).", "The learned potential PET-OMat, screening and relaxations of candidate slabs, 4 runs (at most 128 atoms): from 40 s (1 face) to 5.1 min (13 faces) on 16 vCPUs (AMD EPYC), summing to 8.6 min.", "Our DFT code, r²SCAN+rVV10 relaxation in a fixed cell, 6 runs (cell with vacuum): from 12 s (28 atoms, 9 k-points, 5 steps) to 55 s (112 atoms, 3 k-points, 5 steps) on 16 vCPUs, summing to 3.2 min.", "Our DFT code, r²SCAN+rVV10 single point, 10 runs: from 7 s (28 atoms, 20 k-points) to 88 s (84 atoms, 4 k-points, cell with vacuum) on 16 vCPUs, summing to 4.8 min.", "Our DFT code, r²SCAN+rVV10 single point, 6 runs: from 18 s (14 atoms, 36 k-points) to 33 s (14 atoms, 40 k-points) on 4 vCPUs (Intel Xeon), summing to 2.7 min.", "Our DFT code, r²SCAN+rVV10 single point with band energies, 3 runs (cell with vacuum): from 22 s (42 atoms, 9 k-points, bands at 14 k-points) to 1.7 min (112 atoms, 3 k-points, bands at 10 k-points) on 16 vCPUs, summing to 3.0 min.", "Our DFT code, r²SCAN+rVV10 single point with band energies (14 atoms, 24 k-points, bands at 1 k-point): 19 s on 4 vCPUs (Intel Xeon).", "Our DFT code, HSE06 single point with band energies (14 atoms, 24 k-points, bands at 4 k-points): 2.3 min on 16 vCPUs (AMD EPYC).", "Our DFT code, HSE06 single point, 2 runs (28 atoms, 4 k-points, cell with vacuum): 3.3 to 5.9 min each on 16 vCPUs (AMD EPYC).", "Our DFT code, HSE06 single point (70 atoms, 2 k-points, cell with vacuum): 73 min on 32 vCPUs (Intel Xeon).", "Together these used 47 vCPU-hours.", "These runs were for 5 cuts of its faces together."]}}